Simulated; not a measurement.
{"series": "MoOCl4* + SiI3* → MoOCl3* + SiClI3*, on the clean faces of conductors", "what_changes": "the face", "about": "These values are gathered from the members' own records, and the series may have further members that aren't given here. A pair of members is compared in the methods that have both. The methods disagree on it if two put it in opposite orders, each by more than any stated margin, and it's otherwise too close to tell if one is within that margin. Signs are counted likewise. A percentage is null where the mean size is within the margin. Agreement between methods doesn't show that they're right.", "quantities": [{"quantity": "the reaction's energy, in eV"}, {"quantity": "the barrier, as the rise from the reactants to the highest of them, the top and the products, in eV", "methods_and_checks": ["Plane-wave PAW DFT. rev-vdW-DF2 made the structures and vibrations, from starts that learned potentials proposed, and r²SCAN+rVV10, optB88-vdW and RPBE are single points on those structures. optB88-vdW is close kin to rev-vdW-DF2, so their agreement shows little, and RPBE has no dispersion, so it binds large fragments too weakly. A star marks what is adsorbed. Each fragment is alone in its cell on a clean face, where a film that grows is crowded and rough. Energies are electronic, with no zero-point energy unless they say so. Against 15 barriers of small molecules on Ru, Rh, Ir and NiAl, derived from measurements (three are those of functionals that match molecular beams, one of them RPBE), the mean absolute error was 0.41 eV (46% of the mean size) in rev-vdW-DF2, 0.50 (55%) in r²SCAN+rVV10, 0.35 (39%) in optB88-vdW and 0.16 (18%) in RPBE. On average rev-vdW-DF2 put the 7 from the gas 0.56 eV (77%) too low, the 5 splittings on the surface 0.29 eV (31%) too low and the 3 recombinations 0.28 eV (22%) too high. In rev-vdW-DF2, 29 differences between them of over 0.2 eV (0.87 on average) were 58% off, and 86% had the right sign. So rev-vdW-DF2 missed our pass mark (0.2 eV and 25%, with differences under 50% off and 85% right in sign). RPBE met it. Trends between faces are barely tested. No measured case had a halogen, a precursor or a large ligand, or was on Mo or a silicide. In all 26 whole reactions that were checked against tabulated enthalpies (of metal halides, carbonyls and RuO₄), all four methods put the way from the gaseous precursor to the film too far uphill, by a mean 1.6 to 1.9 eV a molecule (47% to 57% of the mean size). Their spread doesn't show this error, and how it's shared among the steps is unknown."], "members": [{"member": "Mo₃Si(110)", "rev-vdW-DF2": 1.08, "r²SCAN+rVV10": 1.28, "optB88-vdW": 1.02, "RPBE": 1.69}, {"member": "Mo₅Si₃(110)", "note": "MoOCl3* is 0.71 eV higher in rev-vdW-DF2 in the lowest pose found with no bond past the usual limit. ", "rev-vdW-DF2": 1.99, "r²SCAN+rVV10": 2.2, "optB88-vdW": 1.77, "RPBE": 1.51}, {"member": "hexagonal MoSi₂(10-11)", "note": "On the lowest proposed path DFT couldn't converge this step's saddle, so the barrier is only an estimate, which may be too high or too low. Further bonds part past its top. SiClI3* is taken as it lands from the gas, with no full bond from its Si to the slab. A form with one may be much lower, and may be the one in which it lands on another face. SiI3* moves an atom of the slab by 0.9 Å, so it doesn't simply lie on the face as that was cut. The top moves an atom of the slab by 1.31 Å, so it doesn't simply lie on the face as that was cut. ", "rev-vdW-DF2": 1.93, "r²SCAN+rVV10": 2.16, "optB88-vdW": 1.67, "RPBE": 1.49}, {"member": "tetragonal MoSi₂(110)", "rev-vdW-DF2": 0.98, "r²SCAN+rVV10": 0.95, "optB88-vdW": 0.91, "RPBE": 1.29}, {"member": "tetragonal MoSi₂(112)", "note": "SiClI3* is taken as it lands from the gas, with no full bond from its Si to the slab. A form with one may be much lower, and may be the one in which it lands on another face. MoOCl4* moves distant atoms of the slab by up to 0.46 Å, so its energy may include a change of the face itself. The top moves an atom of the slab by 0.9 Å, so it doesn't simply lie on the face as that was cut. ", "r²SCAN+rVV10": 1.85, "optB88-vdW": 1.54, "RPBE": 1.75}]}]}